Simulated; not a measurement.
{"material": "amorphous Co₄₉B₂₆Fe₂₅", "nominal_atomic_percent": {"B": 26.0, "Co": 49.0, "Fe": 25.0}, "how_its_cells_were_made": "The learned potential PET-OMat-S 1.0 cooled 4 melts of about 100 atoms (starting temperature 2500 to 2800 K) at 68 to 77 K/ps, with its pressure corrected to DFT's, to 45% of their starting temperature, and then to 300 K in a few ps. VASP, in r²SCAN at one k-point, with collinear spin from a ferromagnetic start, then relaxed each glass's atoms and volume at 0 K. So fast a quench leaves more disorder than a real glass has, and the composition may really crystallise or unmix.", "cell": "Number 1 of 4. One cell's values scatter about the glass's.", "atoms_in_the_cell": {"B": 26, "Co": 48, "Fe": 25}, "structure": {"method": "A learned potential's quench, relaxed in r²SCAN by VASP.", "cubic_cell_side_angstrom": 9.843, "positions_angstrom": {"B": [[4.3, 8.25, 1.8], [6.92, 7.41, 3.52], [1.42, 3.42, 6.01], [5.08, 3.37, 6.14], [8.25, 7.04, 4.58], [0.64, 9.04, 3.03], [7.75, 0.69, 2.8], [2.01, 0.02, 8.77], [6.08, 2.88, 9.72], [0.77, 7.68, 6.23], [4.37, 4.5, 7.46], [3.86, 1.89, 3.2], [4.9, 9.79, 5.99], [8.77, 4.37, 3.94], [4.64, 7.97, 8.54], [9.78, 0.89, 5.76], [4.74, 1.61, 9.74], [2.47, 4.52, 0.3], [7.15, 3.27, 1.25], [3.23, 9.29, 6.1], [7.19, 8.73, 0.65], [1.87, 6.37, 3.17], [3.44, 5.9, 6.62], [1.41, 1.62, 5.1], [0.09, 3.41, 3.01], [0.31, 5.23, 8.21]], "Co": [[6.38, 8.96, 7.4], [2.46, 8.17, 2.64], [1.4, 0.06, 1.15], [0.35, 9.53, 7.41], [9.0, 5.48, 5.66], [6.88, 4.97, 0.06], [7.66, 6.96, 1.66], [3.44, 5.21, 3.66], [9.58, 2.91, 5.07], [7.44, 7.42, 8.96], [8.08, 2.8, 9.24], [6.22, 3.63, 7.78], [1.25, 4.86, 1.95], [2.73, 7.13, 5.05], [8.95, 9.45, 1.37], [4.41, 4.14, 9.57], [1.06, 4.96, 4.41], [9.07, 5.93, 0.06], [8.14, 9.76, 8.89], [1.86, 1.58, 7.14], [2.3, 8.05, 7.49], [3.03, 8.32, 0.08], [7.47, 2.81, 3.24], [7.07, 6.83, 6.27], [3.31, 6.21, 1.42], [8.46, 8.71, 3.5], [1.49, 6.26, 9.54], [4.11, 2.39, 7.68], [6.15, 8.89, 2.35], [6.23, 1.28, 8.43], [5.4, 9.28, 9.82], [5.28, 2.49, 1.74], [1.42, 5.73, 6.65], [2.7, 1.92, 9.55], [6.91, 1.04, 0.97], [6.34, 8.79, 4.93], [9.47, 7.06, 7.69], [9.78, 3.45, 7.42], [3.93, 0.04, 7.97], [6.01, 1.6, 6.08], [5.74, 6.05, 8.04], [0.42, 7.32, 4.29], [2.25, 0.68, 3.32], [3.57, 6.25, 8.61], [8.55, 4.57, 1.92], [3.22, 4.06, 5.82], [3.58, 1.43, 5.34], [7.07, 5.45, 3.96]], "Fe": [[8.99, 2.05, 1.42], [5.43, 6.92, 0.57], [4.93, 6.92, 3.4], [5.74, 1.02, 3.62], [0.42, 3.86, 9.79], [7.85, 0.99, 4.87], [2.25, 3.97, 8.1], [3.88, 0.49, 1.54], [0.36, 7.23, 1.79], [2.18, 3.02, 3.87], [4.08, 9.13, 4.07], [4.59, 7.73, 6.42], [3.45, 3.67, 1.92], [8.04, 5.06, 7.82], [5.24, 5.48, 5.56], [0.33, 1.39, 9.12], [9.8, 1.12, 3.46], [0.41, 8.43, 9.42], [8.33, 1.58, 7.16], [1.47, 2.38, 1.64], [5.04, 3.37, 4.1], [8.58, 8.74, 6.01], [1.46, 9.37, 5.19], [7.32, 3.66, 5.64], [5.71, 4.88, 2.11]]}}, "density": {"method": "The volume that VASP's r²SCAN gave after the learned potential's quench.", "known_error": "Against 31 measured amorphous metals it was 3% high on average, and its root-mean-square error in a change was 9%.", "g_per_cm3": 7.85}}